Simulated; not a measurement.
{"formula": "CuInS2", "space_group": "P-4m2", "property": "core-level binding energy in X-ray photoemission", "of": {"line": "S 2p3/2"}, "method": {"name": "HSE06 without the valence electrons' spin–orbit coupling, with a core electron taken out of one atom in a supercell of 32 atoms, and the valence electrons relaxed (ΔSCF)", "program": "dft", "known_error": "In our tests without moments, this calculation in HSE06 missed 25 measured lines of B to Ti by 0.45 eV on average, mostly on the low side."}, "notes": ["The hole leaves the supercell charged. The DFT code adds 0.26 eV for its periodic images, with the electrons' permittivity of 8.8 to 9.6 that it gives in r²SCAN.", "Counted from the valence band's top, an energy tells as much of that top as of the atom's charge, and a spectrum that is counted from the Fermi level would lie higher.", "The energies are the calculation's own, with no measured line to set their scale. In the supercell, the DFT code's search for a lower state of the electrons was off. Satellites, vibrations and surfaces are left out.", "The remaining notes are on the crystal's structure and ground state.", "r²SCAN puts Cu's and Ag's filled d levels too high, so such a compound's gap is typically 0.6 to 1.1 eV too narrow, and can close."], "values": {"binding_energy_from_the_valence_band_top_eV": 161.25, "counted_from": "the valence band's top"}, "structure": {"cell": {"a": 3.932, "c": 5.49}, "sites": [["Cu", "1a", 0, 0, 0], ["In", "1c", 0.5, 0.5, 0.5], ["S", "2g", 0, 0.5, 0.2222]], "relaxed_in": "r²SCAN", "starting_structure": "a calculated one from the Open Quantum Materials Database"}, "ground_state": {"method": "r²SCAN", "program": "dft", "energy_above_hull_meV_per_atom": 0, "magnetic_order": "none"}, "notes_on_the_results": {"notes": ["The same calculation in plain r²SCAN gives 163.92 eV. Part of that difference is the core's own, and alike in all of the element's crystals."]}, "run_times": {"this_property": ["HSE06 single point (4 atoms, 128 k-points): 15 s on 16 vCPUs (AMD EPYC).", "r²SCAN DFPT permittivity and Born charges with their ground state (4 atoms, 392 k-points, 4,046-point k-mesh for the density and further k-points of its own for the field's response): 40 s on 4 vCPUs (AMD EPYC).", "pydefect, image-charge correction: 2 s on 4 vCPUs (AMD EPYC).", "HSE06 ΔSCF core-level binding energy from a ground state and a spin-polarised core-hole run (32 atoms, 16 k-points): 8.7 min on 32 vCPUs (AMD EPYC).", "r²SCAN single point (4 atoms, 128 k-points): 4 s on 4 vCPUs (AMD EPYC).", "r²SCAN ΔSCF core-level binding energy from a ground state and a spin-polarised core-hole run (32 atoms, 16 k-points): 48 s on 16 vCPUs (AMD EPYC).", "Together these used 5.0 vCPU-hours."]}}